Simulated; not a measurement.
{"formula": "BiFeIO6", "space_group": "P-31c", "property": "effective masses", "method": {"name": "r²SCAN without spin–orbit coupling or phonons, as the bare bands' conductivity masses, averaged over each edge's carriers at 300 K", "program": "The DFT code and BoltzTraP2 26.3.1"}, "notes": ["A carrier's mass is the harmonic mean over directions.", "The distance to the next band is the least at one k-point, among the states within 0.1 eV of the edge.", "Spin–orbit coupling on its heavy atoms can change the masses markedly.", "The moments are held in their order, which a real crystal may have lost at 300 K. Another order, even of nearly the same energy, can halve or double a heavy mass.", "Coordinates of k are in the reciprocal axes of the conventional cell.", "The remaining notes are on the crystal's structure and ground state.", "With spin–orbit coupling a gap in r²SCAN is usually too narrow, so it needn't be nearer the real one than the gap without.", "r²SCAN can choose the wrong magnetic order, or give one to a crystal that really has none."], "caution": "Some of these results are doubtful; see the notes after them.", "values": {"electron_mass_mₑ": 3.9, "electron_masses_by_direction_mₑ": {"in the ab plane": 3.6, "along c": 4.3}, "electron_density_of_states_mass_mₑ": 5.0, "effective_density_of_conduction_states_at_300_K_per_cm3": 2.8e+20, "conduction_bottom_at": "near k = (0.33, 0.33, 0.47)", "distance_to_the_next_conduction_band_of_its_spin_eV": 0.26, "hole_mass_mₑ": 6.1, "hole_masses_by_direction_mₑ": {"in the ab plane": 4.8, "along c": 14}, "hole_density_of_states_mass_mₑ": 14, "effective_density_of_valence_states_at_300_K_per_cm3": 1.3e+21, "valence_top_at": "near k = (0.18, 0.18, 0.24)", "distance_to_the_next_valence_band_of_its_spin_eV": 0.67}, "structure": {"cell": {"a": 5.285, "c": 9.913}, "sites": [["Bi", "2b", 0, 0, 0], ["Fe", "2c", "1/3", "2/3", 0.25], ["I", "2d", "2/3", "1/3", 0.25], ["O", "12i", 0.0075, 0.3698, 0.6409]], "relaxed_in": "r²SCAN", "starting_structure": "a calculated one from the Alexandria database"}, "ground_state": {"method": "r²SCAN", "program": "dft", "energy_above_hull_meV_per_atom": 104, "magnetic_order": "antiferromagnetic"}, "notes_on_the_results": {"notes": ["The gap of these bands, 0.65 eV, is well under HSE06's, 1.21, but HSE06 can overstate the gaps of such compounds, so either may be the nearer.", "The remaining notes are on the crystal's structure and ground state.", "Without a U, the gap in r²SCAN of a compound with moments on an open d shell can be several times too narrow."], "on_the_method": {"known_error": "We have no test on magnets or on bands as narrow as its electrons' and holes', whose masses depend strongly on the functional, and whose real carriers often hop as small polarons."}}, "run_times": {"this_property": ["r²SCAN single point with band energies, 6 runs (18 atoms, 196 k-points, spin-polarised): from 18 s (bands at 2 k-points) to 2.5 min (bands at 320 k-points) on 16 vCPUs (Intel Xeon), summing to 7.4 min.", "BoltzTraP2, band interpolation and Boltzmann transport (18 atoms, 8 bands, 228 irreducible k-points): 7 s on 4 vCPUs (AMD EPYC).", "Together these used 2.0 vCPU-hours."]}}